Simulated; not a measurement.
{"formula": "Cs2IBr7", "space_group": "I4/mmm", "property": "electric field gradients and quadrupole couplings", "method": {"name": "r²SCAN+rVV10", "program": "dft", "known_error": "In our tests on 74 crystals, 83 quadrupole couplings of various elements lay typically 10% from the measured ones, and within 25% four times in five, though small ones can be far off."}, "notes": ["The gradients are for atoms at rest. Vzz is the tensor's principal value of largest size. A coupling is the size of eQVzz/h, for the isotope's tabulated quadrupole moment Q (Stone, IAEA, INDC(NDS)-0833, 2021). A site's number counts its element's sites in the structure's order.", "Spin–orbit coupling is left out, which can move the gradients at and beside I. In our tests it moved some heavy elements' by next to nothing, and Bi's in Bi₂Se₃ by over half.", "The remaining notes are on the crystal's structure and ground state.", "The gap of a halide in r²SCAN+rVV10 is typically 25 to 35% too narrow, by our tests.", "With spin–orbit coupling a gap in r²SCAN+rVV10 is usually too narrow, so it needn't be nearer the real one than the gap without."], "structure": {"cell": {"a": 8.298, "c": 11.741}, "sites": [["Cs", "4d", 0, 0.5, 0.25], ["I", "2a", 0, 0, 0], ["Br", "2b", 0, 0, 0.5], ["Br", "4e", 0, 0, 0.2826], ["Br", "8h", 0.2295, 0.2295, 0]], "relaxed_in": "r²SCAN+rVV10", "starting_structure": "a calculated one from the Alexandria database"}, "values": {"sites": {"Cs": {"Vzz_1e21_V_per_m2": 0.32, "asymmetry": 0.0, "isotope": "133Cs", "quadrupole_coupling_size_MHz": 0.026, "highest_NQR_line_MHz": 0.006}, "I": {"Vzz_1e21_V_per_m2": -137, "asymmetry": 0.0, "isotope": "127I", "quadrupole_coupling_size_MHz": 2284, "highest_NQR_line_MHz": 685}, "Br1": {"Vzz_1e21_V_per_m2": 94.5, "asymmetry": 0.0, "Vzz_axis": "along c (towards a neighbouring Br)", "isotope": "79Br", "quadrupole_coupling_size_MHz": 706, "highest_NQR_line_MHz": 353}, "Br2": {"Vzz_1e21_V_per_m2": 48.4, "asymmetry": 0.0, "Vzz_axis": "along c (towards a neighbouring Br)", "isotope": "79Br", "quadrupole_coupling_size_MHz": 362, "highest_NQR_line_MHz": 181}, "Br3": {"Vzz_1e21_V_per_m2": 47.0, "asymmetry": 0.04, "Vzz_axis": "at right angles to c (towards a neighbouring I)", "isotope": "79Br", "quadrupole_coupling_size_MHz": 351, "highest_NQR_line_MHz": 175}}}, "ground_state": {"method": "r²SCAN+rVV10", "program": "dft", "energy_above_hull_meV_per_atom": 50, "magnetic_order": "none"}, "notes_on_the_results": {"notes": ["By Löwdin's projections, Br1's p orbital along the axis of Vzz holds 1.14 electrons, and the two across it 1.89 each on average; Br2's p orbital along the axis of Vzz holds 1.46 electrons, and the two across it 1.92 each on average; Br3's p orbital along the axis of Vzz holds 1.48 electrons, and the two across it 1.92 each on average. These counts move charge from anions to cations, so they compare only between sites with like neighbours, and to about 0.03 electron. In our tests such counts followed large changes of a gradient, but not always those of about 10%."]}, "run_times": {"this_property": ["r²SCAN+rVV10 single point with electric field gradients (10 atoms, 5×5×5 k-mesh): 29 s on 4 vCPUs (Intel Xeon).", "r²SCAN+rVV10 single point (10 atoms, 5×5×5 k-mesh): 33 s on 4 vCPUs (Intel Xeon).", "Together these used 4.1 vCPU-minutes."]}}